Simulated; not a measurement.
{"material": "A free film of θ (C2/m) Al2O3 with (010) faces, 3 layers of cations thick, at its crystal's own lattice, bare", "series": ["A free film of θ (C2/m) Al2O3 with (010) faces, at its crystal's own lattice, bare. What changes is the thickness."], "method": "Plane-wave PAW DFT in VASP 6.6.1, with static nuclei and a 600 eV cutoff, on a neutral periodic film of Al12O18 with 14 Å of vacuum and a dipole correction. It was cut from the crystal's r²SCAN+rVV10 structure (indexed on a cell of 11.771, 2.904 and 5.610 Å at 90.0°, 104.0° and 90.0°), with a face of 5.610 × 11.747 Å at 76.4°. Energies are on a 2×1 k-mesh that is shifted off Γ. Levels are on a 2×2 one with Γ, which can miss a band's edge, and so are HSE06's energies, as differences from r²SCAN+rVV10's. One-shot HSE06 is HSE06's energy and levels on r²SCAN+rVV10's orbitals, without self-consistency. There is no vibrational energy, substrate or electrode. The learned potential PET-MAD, with an electrostatic term of ours, relaxed 1976 arrangements of a face on 4 cuts of the crystal, with the inside held, and then 98 whole films. It also relaxed 17 starts made from the forms that like films take at another thickness or strain, in a smaller cell or in a like compound. This film comes from such a start. With steps from PET-MAD, r²SCAN+rVV10 relaxed 7 structures, and this is the lowest. The others ended +0.66, +1.83, +1.83, +2.60, +2.60 and +4.52 eV from it. One that only DFT keeps may have little or no barrier against leaving its phase. No larger cell was searched, and no other phase unless this film or a like one fell into it. Every atom was free, with no symmetry. The other functionals' values are single points on that structure and on its crystal's. By our own marks, a film keeps its phase if at most a twentieth of its middle layers' bonds break, as few are new, and as vectors they lie within 0.35 Å of the crystal's on average. A bond that moves by over 1.2 Å counts as broken.", "known_errors": ["r²SCAN+rVV10's bare surface energies, as means over Wulff shapes, against 17 measured on oxides, nearly all by calorimetry on powders: 28% off on average (our mark is 25%), and 7 are too large in size; the changes between them are 79% off (mark 50%), and 37 of 49 go the right way. This missed our marks. The measurements disagree too: monoclinic ZrO2 has 3.45 J/m² by its heat of solution (Radha et al., 2009), and 1.93 by that of adsorbing water (Drazin and Castro, 2015).", "r²SCAN+rVV10's shifts of the outer atoms, against 18 from diffraction on TiO2, Al2O3, MgO and ZnO: 64% off on average (our mark is 40%), and 12 are too large in size; 16 of 18 have the right sign. This missed our marks.", "The crystals' ionisation energies in HSE06, one-shot or self-consistent, against 9 from photoemission on oxides and GaN: 7% off on average (our mark is 10%), and 3 are too large in size; the changes between them are 71% off (mark 50%), and 24 of 27 go the right way. This missed our marks.", "A search with twice the effort, from another seed, found a lower form, by over 0.02 J/m², in 0 of 40 bare films that keep their phase. The largest gain was 0.00 J/m², or 0% of their mean surface energy.", "The records give the forms so found, but a film with no such start may have missed as much.", "In PBEsol, Quantum ESPRESSO's energies for each area differ from VASP's by 1.1% on average, in 82 of our bare films.", "On average over the 27 of our bare Al2O3 films that had both, one-shot HSE06 differs from self-consistent HSE06 by 0.2% in the energy for each area, +0.06 eV (+0.8%) in the ionisation energy and -0.01 eV (-0.2%) in the gap."], "doubts": ["It was cut through a plane of cations, which left at least one face grooved or stepped, with its outer plane only partly filled. Its layers here are equal groups of cations in order of their heights as cut, and one may span two planes.", "Some of these results are doubtful; see the notes after them."], "thickness_at_the_crystal's_density_nm": 0.44, "r²SCAN+rVV10_phase": "Of the 20 bonds that its middle has as cut, it has broken 8, and it has made 6 new. As vectors they lie 1.50 Å from the crystal's. The coordination there is 3.9. So it has left its phase, as it was cut.", "energies": {"about": "The film's energy over that of its crystal, for the area of its two faces, so it's their mean.", "excess_energy_J_per_m2": {"r²SCAN+rVV10": 1.477, "r²SCAN": 1.289, "PBEsol": 1.195, "LDA": 1.387, "one-shot HSE06": 1.129, "HSE06": 1.126, "spread_as_percent_of_the_main_value": 24}, "the_compound's_usual_phase": "α (corundum, R-3c)", "the_film's_energy_over_that_phase's_crystal_meV_per_cation": {"r²SCAN+rVV10": 1061.4, "r²SCAN": 913.5, "PBEsol": 890.9, "LDA": 1052.0, "one-shot HSE06": 797.2, "HSE06": 795.3}, "its_own_crystal's_part_of_that_meV_per_cation": {"r²SCAN+rVV10": 76.9, "r²SCAN": 54.6, "PBEsol": 94.7, "LDA": 127.8, "one-shot HSE06": 45.1, "HSE06": 44.9}}, "r²SCAN+rVV10_stress": {"about": "The film's stress beyond its crystal's, as the mean of its two faces. It's positive where a face would shrink, and x is along the cell's first axis.", "excess_stress_N_per_m": {"xx": -1.14, "yy": 0.93, "xy": -0.75}}, "levels_eV": {"the_top's_vacuum_over_the_bottom's": {"r²SCAN+rVV10": 0.0, "r²SCAN": 0.0, "PBEsol": 0.0, "LDA": 0.0, "HSE06": 0.0}, "about_the_edges": "Against the vacuum beside each face. The film's own edges are its last filled and first empty levels, wherever in the film they lie.", "the_film's_own_edges": {"r²SCAN+rVV10": {"top": {"ionisation_energy": 7.45, "electron_affinity": 2.52}, "bottom": {"ionisation_energy": 7.45, "electron_affinity": 2.52}, "gap": 4.93}, "one-shot HSE06": {"top": {"ionisation_energy": 8.32, "electron_affinity": 2.41}, "bottom": {"ionisation_energy": 8.33, "electron_affinity": 2.42}, "gap": 5.91}, "HSE06": {"top": {"ionisation_energy": 8.28, "electron_affinity": 2.36}, "bottom": {"ionisation_energy": 8.28, "electron_affinity": 2.36}, "gap": 5.92}}}, "r²SCAN+rVV10_structure": {"about": "Coordinations are Hoppe's effective ones, with their weighted bond lengths. An anion's charge is Bader's, with its hydrogens'. A face's anions are those down to 1.2 Å under its outer layer of cations.", "space_group_within_0.05_A": "P-1", "its_cut_leaves_two_like_faces": true, "the_crystal": {"coordination": 4.9, "bond_A": 1.85, "bader_charge_e": 2.5, "anions": ["4 O on 3 cations at 1.81 Å, -1.66 e", "2 O on 4 cations at 1.93 Å, -1.68 e"]}, "layers_of_cations_from_the_top": {"coordination": [4.1, 3.9, 4.1], "bond_A": [1.792, 1.798, 1.792], "bader_charge_e": [2.49, 2.5, 2.49]}, "each_face's_anions_and_any_foreign_ones_inside": {"top": ["2 O on 2 cations at 1.72 Å, -1.64 e", "7 O on 3 cations at 1.82 Å, -1.67 e"], "bottom": ["2 O on 2 cations at 1.72 Å, -1.64 e", "7 O on 3 cations at 1.82 Å, -1.67 e"]}, "cell_A": [[5.61, 0.0, 0.0], [2.755, 11.42, 0.0], [0.0, 0.0, 18.6]], "fractional_positions": {"O": "0.7339 0.6875 0.6232; 0.7588 0.9708 0.6060; 0.2620 0.9721 0.5837; 0.3283 0.2005 0.5587; 0.1308 0.7641 0.5586; 0.8430 0.1809 0.5509; 0.9417 0.4338 0.5368; 0.4741 0.5459 0.5274; 0.6133 0.8586 0.5106; 0.8848 0.6420 0.4896; 0.0250 0.9538 0.4725; 0.5583 0.0662 0.4633; 0.6571 0.3196 0.4481; 0.1738 0.2992 0.4420; 0.3682 0.7356 0.4415; 0.2357 0.5280 0.4163; 0.7405 0.5293 0.3939; 0.7644 0.8126 0.3768", "Al": "0.8174 0.8075 0.5859; 0.7478 0.5756 0.5625; 0.4806 0.0474 0.5616; 0.9661 0.0343 0.5577; 0.0202 0.2766 0.5261; 0.2948 0.8530 0.5099; 0.2039 0.6468 0.4901; 0.4836 0.2234 0.4746; 0.5322 0.4660 0.4419; 0.0185 0.4518 0.4383; 0.7509 0.9244 0.4374; 0.6816 0.6924 0.4141"}}, "notes_on_the_results": {"doubts": ["This film has left the phase that it was cut from, so its values are those of the lowest form that was found, and its energy for each area isn't that phase's surface energy. "]}, "run_times": ["a crystal's r²SCAN+rVV10 relaxation in VASP, with steps from PET-MAD (10 atoms): 394 s on 16 vCPUs (Intel Xeon).", "a search of the faces with the learned potential PET-MAD, 5 runs (30 atoms): 255 to 807 s each on 16 vCPUs (AMD EPYC, Intel Xeon).", "a film's r²SCAN+rVV10 relaxation in VASP, with steps from PET-MAD, 12 runs (30 atoms): 256 to 2,281 s each on 16 vCPUs (AMD EPYC, Intel Xeon).", "relaxations with the learned potential PET-MAD, 4 runs (30 atoms): 49 to 86 s each on 8 vCPUs (AMD EPYC, Intel Xeon).", "a film's single points in VASP, in r²SCAN+rVV10, r²SCAN, PBEsol and the LDA, with Bader's charges by critic2 (30 atoms): 367 s on 16 vCPUs (Intel Xeon).", "a film's one-shot HSE06 single point in VASP, after one in r²SCAN+rVV10 (30 atoms): 332 s on 16 vCPUs (AMD EPYC).", "a film's HSE06 single point in VASP, after one in r²SCAN+rVV10 (30 atoms): 1,145 s on 32 vCPUs (AMD EPYC).", "a crystal's single points in VASP, in r²SCAN+rVV10, r²SCAN, PBEsol and the LDA, with Bader's charges by critic2, 2 runs (10 atoms): 185 to 403 s each on 8 vCPUs (AMD EPYC).", "a crystal's one-shot HSE06 single point in VASP, after one in r²SCAN+rVV10, 3 runs (10 atoms): 99 to 435 s each on 8 vCPUs (AMD EPYC).", "a crystal's HSE06 single point in VASP, after one in r²SCAN+rVV10, 3 runs (10 atoms): 512 to 1,622 s each on 32 vCPUs (AMD EPYC).", "a crystal's single points in VASP, in r²SCAN+rVV10, r²SCAN, PBEsol and the LDA, with Bader's charges by critic2 (10 atoms): 132 s on 16 vCPUs (AMD EPYC).", "a crystal's r²SCAN+rVV10 relaxation in VASP, with steps from PET-MAD (10 atoms): 409 s on 8 vCPUs (AMD EPYC)."]}